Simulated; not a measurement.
{"material": "amorphous Hf₀.₉Zr₀.₁O₂ on Si", "family": "amorphous insulators on silicon, germanium and other cubic channels", "design": {"channel": "Si", "host": "Hf", "guest": "Zr", "share": 0.1, "nitrogen": 0}, "what": "one cell of amorphous Hf₀.₉Zr₀.₁O₂", "formula": "Hf30Zr3O66", "method": "Quenched from the melt with the learned potential PET-MAD, which also gave the vibrations, and relaxed with its cell in r²SCAN (our DFT code). The gap with vibrations is from one snapshot, so its difference from the gap at rest is noisy. A gap is at Γ. It passes over one filled level for every 20 anions, and up to as many empty ones that are spread over fewer than ten atoms. The optical permittivity is from r²SCAN in VASP.", "check_against_measurements": {"summary": "This method failed its check, against internal photoemission from one group on 12 channels and photoemission from seven groups on silicon. Between channels, a change in the insulator's conduction edge over the channel's valence edge was 0.68 eV off (root mean square), where 0.5 was allowed and predicting no change gives 0.70. A change of insulator was 0.69 eV off for electrons, against 0.64, and 0.87 for holes, against 0.92. Without silica, both were about twice as far off as predicting no change. Against internal photoemission, the conduction edges of insulators other than silica lay 0.5 eV too low on silicon, on average, and 0.5 eV too high on germanium. Barriers for holes were 0.7 eV too high on average, and Al₂O₃'s and HfO₂'s on silicon 0.9 to 2.3 eV too high. Nine of the alloy channels weren't compared, SiGe among them. The channel's gap, which the barrier for electrons subtracts, is unchecked, as are the density, the permittivity and the bonds.", "properties": {}}, "caveats": ["By our own rule, a cell is partly crystallised if its cations' strongest Bragg peak is over half a perfect crystal's. Glassy ones have 0.15 to 0.4 of it, and some lie between.", "The hybrid's gaps of these glasses can miss those of real films by about 2 eV either way. Silica's is 9.9 eV against a measured 8.9 (Afanas'ev and Stesmans, 2000)."], "quench_ps": 14.1, "partly_crystallised": false, "density_g_cm3": 8.437, "optical_permittivity_zz": 4.094, "gap_ev": {"r2scan": 4.616, "hse06": 5.71, "dielectric_dependent_pbe0": 6.424, "dielectric_dependent_pbe0_with_vibrations": 6.13}, "cations": {"Hf": {"anions_around": 6.3, "median_bond_angstrom": 2.11}, "Zr": {"anions_around": 6.333, "median_bond_angstrom": 2.125}}, "largest_force_left_ev_angstrom": 0.019, "structure_from_learned_potential": {"lattice_angstrom": [[10.98, 0.0, 0.0], [0.0, 10.98, 0.0], [0.0, 0.0, 10.98]], "sites_fractional": [["O", 0.9619, 0.8491, 0.9899], ["Hf", 0.6598, 0.9702, 0.6409], ["Hf", 0.6139, 0.2069, 0.4209], ["Hf", 0.1865, 0.691, 0.2092], ["O", 0.7557, 0.2583, 0.3192], ["O", 0.8322, 0.9203, 0.6692], ["O", 0.0538, 0.0983, 0.1856], ["Hf", 0.7066, 0.5555, 0.3762], ["Hf", 0.1725, 0.2433, 0.254], ["Zr", 0.9671, 0.8967, 0.8003], ["O", 0.66, 0.7053, 0.264], ["O", 0.8619, 0.658, 0.4374], ["Hf", 0.2491, 0.0094, 0.7782], ["Hf", 0.7165, 0.1887, 0.1602], ["O", 0.8562, 0.3817, 0.7507], ["O", 0.2749, 0.6671, 0.6986], ["O", 0.0508, 0.5387, 0.5739], ["O", 0.1528, 0.6733, 0.0298], ["Hf", 0.4342, 0.7642, 0.6493], ["O", 0.3183, 0.4066, 0.5299], ["Hf", 0.9552, 0.4088, 0.1531], ["Hf", 0.2722, 0.7036, 0.8849], ["O", 0.6274, 0.0533, 0.2929], ["O", 0.4883, 0.9365, 0.5704], ["O", 0.1249, 0.3379, 0.098], ["O", 0.7252, 0.8784, 0.4469], ["O", 0.7025, 0.2093, 0.7708], ["O", 0.4927, 0.0661, 0.0249], ["O", 0.0705, 0.0314, 0.7124], ["Hf", 0.2088, 0.2869, 0.9354], ["O", 0.022, 0.2881, 0.5885], ["O", 0.5349, 0.4772, 0.3193], ["Hf", 0.5478, 0.1745, 0.8763], ["O", 0.7091, 0.4811, 0.539], ["O", 0.4991, 0.3459, 0.776], ["O", 0.3194, 0.1805, 0.1707], ["O", 0.3488, 0.9389, 0.3127], ["Hf", 0.4496, 0.0562, 0.217], ["O", 0.8813, 0.2501, 0.0857], ["O", 0.2063, 0.1107, 0.9194], ["O", 0.6073, 0.9946, 0.824], ["O", 0.1496, 0.8598, 0.1914], ["Hf", 0.511, 0.896, 0.9573], ["O", 0.7603, 0.0174, 0.1075], ["O", 0.5447, 0.2397, 0.2119], ["O", 0.8594, 0.7221, 0.8329], ["Hf", 0.3694, 0.2818, 0.6456], ["O", 0.4374, 0.143, 0.4027], ["O", 0.8395, 0.4777, 0.2879], ["Hf", 0.7127, 0.8911, 0.2656], ["O", 0.1905, 0.6074, 0.3989], ["O", 0.2663, 0.8674, 0.5826], ["Hf", 0.8486, 0.2488, 0.8903], ["O", 0.0294, 0.3043, 0.8783], ["O", 0.0374, 0.5835, 0.2177], ["O", 0.3646, 0.6455, 0.2413], ["O", 0.6747, 0.2603, 0.9915], ["O", 0.2267, 0.3402, 0.7569], ["O", 0.5411, 0.8817, 0.1594], ["Hf", 0.3448, 0.0037, 0.4775], ["O", 0.3817, 0.8767, 0.8179], ["O", 0.2982, 0.5226, 0.9181], ["O", 0.0426, 0.3617, 0.3255], ["O", 0.4723, 0.6553, 0.812], ["O", 0.0673, 0.5723, 0.8236], ["Hf", 0.0025, 0.5321, 0.3951], ["Hf", 0.5125, 0.6903, 0.1477], ["Hf", 0.9372, 0.0063, 0.072], ["Zr", 0.6826, 0.6845, 0.8204], ["O", 0.8995, 0.9052, 0.2476], ["Hf", 0.0414, 0.416, 0.7211], ["O", 0.5444, 0.3007, 0.564], ["O", 0.2587, 0.1245, 0.6055], ["Hf", 0.4366, 0.3696, 0.1642], ["O", 0.624, 0.779, 0.6783], ["Hf", 0.068, 0.9587, 0.3148], ["O", 0.9605, 0.0106, 0.4684], ["Hf", 0.0708, 0.1262, 0.5585], ["O", 0.4027, 0.1318, 0.773], ["O", 0.0658, 0.8027, 0.4211], ["Hf", 0.9827, 0.6506, 0.9563], ["O", 0.6319, 0.7554, 0.9812], ["O", 0.0071, 0.7817, 0.6482], ["O", 0.9057, 0.0702, 0.8988], ["O", 0.5214, 0.5176, 0.0698], ["O", 0.6559, 0.5066, 0.8163], ["O", 0.17, 0.1035, 0.3937], ["Hf", 0.6762, 0.378, 0.6834], ["O", 0.4433, 0.6565, 0.5068], ["O", 0.4021, 0.3182, 0.9868], ["O", 0.1505, 0.8503, 0.8385], ["Hf", 0.8953, 0.835, 0.5064], ["Hf", 0.4684, 0.4855, 0.8946], ["Hf", 0.3678, 0.525, 0.4065], ["O", 0.6965, 0.1108, 0.5402], ["O", 0.8925, 0.5114, 0.0205], ["O", 0.2985, 0.3931, 0.2761], ["O", 0.3881, 0.764, 0.0241], ["Zr", 0.152, 0.7072, 0.5714]]}, "structure_after_r2scan": {"lattice_angstrom": [[11.199, -0.322, 0.064], [-0.322, 10.385, -0.111], [0.064, -0.111, 11.323]], "sites_fractional": [["O", 0.9688, 0.8672, 0.9733], ["Hf", 0.6585, 0.0092, 0.6683], ["Hf", 0.6245, 0.2211, 0.4349], ["Hf", 0.2269, 0.7095, 0.1668], ["O", 0.7309, 0.3229, 0.3071], ["O", 0.8206, 0.9388, 0.6707], ["O", 0.047, 0.0986, 0.189], ["Hf", 0.7185, 0.52, 0.3584], ["Hf", 0.1692, 0.2415, 0.2596], ["Zr", 0.9555, 0.9145, 0.7885], ["O", 0.6854, 0.6914, 0.2555], ["O", 0.8324, 0.6279, 0.4672], ["Hf", 0.2441, 0.0027, 0.7767], ["Hf", 0.7163, 0.2102, 0.1591], ["O", 0.8487, 0.3691, 0.7438], ["O", 0.2907, 0.6477, 0.6994], ["O", 0.032, 0.5325, 0.5716], ["O", 0.1458, 0.6821, 0.0095], ["Hf", 0.4413, 0.7683, 0.6524], ["O", 0.3455, 0.4065, 0.5341], ["Hf", 0.9884, 0.4316, 0.1489], ["Hf", 0.268, 0.6924, 0.8743], ["O", 0.6447, 0.0737, 0.2918], ["O", 0.4967, 0.9548, 0.5851], ["O", 0.1428, 0.3371, 0.0968], ["O", 0.734, 0.8809, 0.4232], ["O", 0.6818, 0.1887, 0.7746], ["O", 0.475, 0.0517, 0.037], ["O", 0.0751, 0.0397, 0.7091], ["Hf", 0.2011, 0.2979, 0.9272], ["O", 0.0182, 0.2761, 0.5772], ["O", 0.5306, 0.4968, 0.3006], ["Hf", 0.5268, 0.168, 0.897], ["O", 0.68, 0.4138, 0.5117], ["O", 0.4967, 0.348, 0.783], ["O", 0.323, 0.1746, 0.1891], ["O", 0.3686, 0.9225, 0.3275], ["Hf", 0.4568, 0.053, 0.2277], ["O", 0.8859, 0.2611, 0.0854], ["O", 0.1886, 0.1085, 0.9137], ["O", 0.5898, 0.9822, 0.8472], ["O", 0.1708, 0.873, 0.2041], ["Hf", 0.4983, 0.8737, 0.9731], ["O", 0.7579, 0.0294, 0.1047], ["O", 0.5438, 0.2426, 0.1906], ["O", 0.8554, 0.7292, 0.8212], ["Hf", 0.3654, 0.2835, 0.6556], ["O", 0.4537, 0.1461, 0.3981], ["O", 0.8766, 0.5144, 0.2701], ["Hf", 0.7187, 0.8938, 0.254], ["O", 0.2006, 0.623, 0.4481], ["O", 0.2726, 0.8651, 0.5962], ["Hf", 0.8419, 0.2601, 0.8958], ["O", 0.0224, 0.3227, 0.8819], ["O", 0.0968, 0.5858, 0.221], ["O", 0.3694, 0.6534, 0.2561], ["O", 0.6758, 0.2639, 0.9896], ["O", 0.2097, 0.3342, 0.747], ["O", 0.5448, 0.8702, 0.1702], ["Hf", 0.3594, 0.001, 0.4826], ["O", 0.3635, 0.8709, 0.839], ["O", 0.2944, 0.5016, 0.9151], ["O", 0.047, 0.366, 0.3183], ["O", 0.4739, 0.6654, 0.8234], ["O", 0.0795, 0.585, 0.7919], ["Hf", 0.0139, 0.5656, 0.3924], ["Hf", 0.5282, 0.6659, 0.1744], ["Hf", 0.9314, 0.0241, 0.0667], ["Zr", 0.6785, 0.7, 0.8226], ["O", 0.8985, 0.8992, 0.2142], ["Hf", 0.0335, 0.403, 0.7096], ["O", 0.5318, 0.247, 0.5934], ["O", 0.265, 0.1222, 0.5985], ["Hf", 0.4215, 0.3582, 0.1674], ["O", 0.6252, 0.795, 0.6833], ["Hf", 0.0501, 0.9425, 0.3075], ["O", 0.9648, 0.9946, 0.4655], ["Hf", 0.0809, 0.1154, 0.5493], ["O", 0.3931, 0.1258, 0.7842], ["O", 0.0154, 0.7678, 0.3974], ["Hf", 0.9889, 0.6683, 0.9265], ["O", 0.6288, 0.745, 0.9905], ["O", 0.9947, 0.7972, 0.6388], ["O", 0.8918, 0.0805, 0.8918], ["O", 0.5164, 0.5061, 0.0697], ["O", 0.6587, 0.5126, 0.8034], ["O", 0.1715, 0.0929, 0.3878], ["Hf", 0.6677, 0.3594, 0.6831], ["O", 0.4615, 0.6673, 0.5114], ["O", 0.3975, 0.3033, 0.9854], ["O", 0.1379, 0.8272, 0.8121], ["Hf", 0.8711, 0.8193, 0.5106], ["Hf", 0.4691, 0.4877, 0.9012], ["Hf", 0.3579, 0.5422, 0.4145], ["O", 0.7199, 0.1313, 0.5418], ["O", 0.9174, 0.528, 0.0164], ["O", 0.2973, 0.3949, 0.291], ["O", 0.3723, 0.7372, 0.0387], ["Zr", 0.1417, 0.6968, 0.6185]]}, "run_times": ["r²SCAN and HSE06 on the channel's crystal in our DFT code (8 atoms): 26 s on 16 vCPUs (Intel Xeon).", "melt, quench and vibrations of the glass with PET-MAD, 6 runs (99 atoms): 1,699 to 2,197 s each on 4 vCPUs (AMD EPYC).", "r²SCAN relaxation of the glass in our DFT code, 6 runs (99 atoms): 256 to 1,039 s each on 16 vCPUs (AMD EPYC, Intel Xeon).", "levels of the glass in our DFT code, once with HSE06 and twice with dielectric-dependent PBE0, 6 runs (99 atoms): 452 to 1,726 s each on 16 vCPUs (AMD EPYC, Intel Xeon).", "melt and quench of the insulator on the channel with PET-MAD, 10 runs (215 atoms): 509 to 4,588 s each on 16 vCPUs (AMD EPYC, Intel Xeon).", "r²SCAN relaxation of the stack in our DFT code, 10 runs (215 atoms): 148 to 418 s each on 16 vCPUs (AMD EPYC, Intel Xeon)."]}